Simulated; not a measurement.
{"formula": "FeRh3", "space_group": "I4/mmm", "property": "magnetic ground state among collinear orders", "method": {"name": "r²SCAN", "program": "dft", "known_error": "On metals of V to Ni other than oxides and halides in our tests, it told rightly whether a magnet has a net moment or is an antiferromagnet in 82 of 96, made strong magnets' net moments 14% too large on average, and gave moments to 13 of 22 that have no magnetic order. Its competing phases and elements may have used any of our builds. Put on one zero, their energies agreed within 0.13 meV per atom in nine of ten, but about one magnetic run in fifty ended in another state."}, "notes": ["The moments are spins alone, and a site's is that within a sphere whose radius is about 0.4 of its atom's shortest bond.", "A label such as Rh1 counts that element's sites, in the structure's order.", "r²SCAN puts the magnetic metals Cr, Fe and Co too low in energy beside many of their compounds, so one that has been made can seem unstable, most of all where that element is among its competing phases.", "Plain r²SCAN's moments in the antiferromagnetic metals that we tested were about right where the measured ones are large, but 1 to 2 μB too high where those are about 2 μB or less. Plain r²SCAN also gives moments, small or large, to many metals that have no magnetic order."], "caution": "Some of these results are doubtful; see the notes after them.", "structure": {"cell": {"a": 3.779, "c": 15.119}, "sites": [["Fe", "4e", 0, 0, 0.1239], ["Rh", "4c", 0, 0.5, 0], ["Rh", "4d", 0, 0.5, 0.25], ["Rh", "4e", 0, 0, 0.3744]], "relaxed_in": "r²SCAN", "starting_structure": "a calculated one from the Alexandria database"}, "values": {"magnetic_order": "antiferromagnetic", "kind_of_order_is_decided_in_this_method": true, "net_moment_μB_per_formula_unit": 0.0, "site_moments_μB": {"Fe": [3.37, -3.37], "Rh1": [0.41, -0.41], "Rh3": [0.35, -0.35]}, "list_of_orders": [{"order": "the ground state's order (spins opposed in none of the Fe–Fe pairs at 3.75 Å, none at 3.78 Å and all at 4.66 Å)", "energy_meV_per_magnetic_atom": -43}, {"order": "spins opposed in all of the Fe–Fe pairs at 3.75 Å, none at 3.78 Å and all at 4.66 Å", "energy_meV_per_magnetic_atom": -39}, {"order": "spins opposed in all of the Fe–Fe pairs at 3.75 Å, none at 3.78 Å and none at 4.66 Å", "energy_meV_per_magnetic_atom": -17.9}, {"order": "spins opposed in none of the Fe–Fe pairs at 3.75 Å, half at 3.78 Å and half at 4.66 Å", "energy_meV_per_magnetic_atom": -8.2}, {"order": "parallel spins", "energy_meV_per_magnetic_atom": 0}]}, "ground_state": {"method": "r²SCAN", "program": "dft", "energy_above_hull_meV_per_atom": 23}, "notes_on_the_results": {"notes": ["By their coarse meshes of k-points, the list's energies can be several meV off.", "Spins are parallel out to 3.78 Å, and opposed in all of the Fe–Fe pairs at 4.66 Å and in none at 5.32 Å. The spins form (001) layers 3.8 Å apart, two up and two down.", "This is the lowest state found from ten collinear starts. The list's distances and energies, per Fe, are from rougher runs with fewer k-points, on the structure relaxed from parallel spins. With the full k-points, and relaxed only where that promised a gain, this state lies 40 meV per Fe below parallel spins. Relaxing this order promised next to no gain, so its structure is the one to which the parallel start relaxed. The list leaves out further states, from −3.4 up."]}}